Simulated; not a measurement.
{"formula": "Bi4Ti3O12", "space_group": "Aea2", "property": "band gap", "method": {"name": "HSE06, without phonons or spin–orbit coupling, but for the values that name the coupling", "program": "dft", "known_error": "In our tests on 25 oxides of early transition metals to which it gave 2 to 4 eV, HSE06 missed the measured gap, mostly an edge of absorption, by 0.4 eV on average, and was usually too wide."}, "notes": ["The change that spin–orbit coupling makes to the gap is from HSE06 made self-consistent with it.", "Coordinates of k are in the reciprocal axes of the conventional cell."], "caution": "The crystal's structure or ground state is in some doubt; see the notes after the results.", "values": {"band_gap_eV": 3.87, "gap_type": "indirect", "valence_top_at": "zone-boundary point k = (0.5, 0.5, 0.5)", "conduction_bottom_at": "Γ", "least_direct_gap_eV": 4.04, "least_direct_gap_at": "Γ", "band_gap_with_spin_orbit_eV": 3.45, "least_direct_gap_with_spin_orbit_eV": 3.62}, "measured": ["Measured: band gap 3.33 eV (orthorhombic layered perovskite (Aurivillius), powder, UV-vis diffuse reflectance spectroscopy)."], "structure": {"cell": {"a": 5.424, "b": 33.015, "c": 5.476}, "sites": [["Bi", "8b", 0.0005, 0.0662, 0], ["Bi", "8b", 0.0231, 0.2114, 0.0206], ["Ti", "4a", 0, 0, 0.4551], ["Ti", "8b", 0.0019, 0.3723, 0.9496], ["O", "8b", 0.0579, 0.1801, 0.4411], ["O", "8b", 0.0703, 0.4416, 0.9041], ["O", "8b", 0.2059, 0.3766, 0.6389], ["O", "8b", 0.2272, 0.11, 0.701], ["O", "8b", 0.2393, 0.2501, 0.7439], ["O", "8b", 0.2453, 0.0092, 0.1688]], "relaxed_in": "r²SCAN", "starting_structure": "a calculated one from the Materials Project"}, "ground_state": {"method": "r²SCAN", "program": "dft", "energy_above_hull_meV_per_atom": 0, "band_gap_eV": 2.91, "band_gap_with_spin_orbit_eV": 2.71, "magnetic_order": "none"}, "notes_on_the_results": {"notes": ["The remaining notes are on the crystal's structure and ground state.", "The ground state's band edges weren't searched for again with spin–orbit coupling, so its gap with that may be too wide."]}, "run_times": {"this_property": ["HSE06 single point with band energies (38 atoms, 36 k-points, bands at 3 k-points): 4.7 min on 32 vCPUs (Intel Xeon).", "HSE06 single point with band energies (38 atoms, 9 k-points, bands at 3 k-points): 3.8 min on 16 vCPUs (AMD EPYC).", "HSE06+SOC single point with band energies (38 atoms, 9 k-points, bands at 3 k-points): 50 min on 8 vCPUs (AMD EPYC).", "Together these used 10 vCPU-hours."]}}